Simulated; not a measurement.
{"property": "core-level binding energies and their shifts (XPS)", "surface": "amorphous HfO₂ with 6.7 OH per nm²", "species": "What this step leaves on the surface.", "step": "First ligand exchange, on amorphous HfO₂ with 6.7 OH per nm²: Ti(OiPr)₄ binds at O–H and loses OiPr as iPrOH", "equation": "O–H* + Ti(OiPr)₄ → O–Ti(OiPr)₃* + iPrOH", "notation": "A star marks what is bound to the surface. OiPr is isopropoxo.", "molecules": ["Ti(OiPr)₄, tetraisopropoxotitanium (TTIP)", "iPrOH, isopropanol"], "structure_from": "r²SCAN+rVV10 in our DFT code relaxed it, after a search with a learned potential. In that functional the step's energy is -1.73 eV, where a negative one is downhill. That doesn't show that the step occurs, and the product may have lower forms.", "series": ["Core levels after a step on several surfaces: Ti(OiPr)₄ binds at X–H and loses OiPr as iPrOH, changing the surface", "Core levels after a step on amorphous HfO₂ with 6.7 OH per nm²: TiL₄ binds at O–H and loses L as HL, changing the ligand L", "Core levels after a step on amorphous HfO₂ with 6.7 OH per nm²: Ti(OiPr)₄ loses one OiPr after another, the first as it arrives from the gas, changing the number of ligands already lost"], "slab": "The slab was cut from a glass that the learned potential PET-MAD-S 1.6 quenched from the melt, and that r²SCAN+rVV10 relaxed to zero stress. Its lower part is held, and carries three split water molecules. That potential placed the water, and annealed the slab, and r²SCAN+rVV10 then chose among several forms. Here its cell has 66 O, 28 Hf, 34 H, Ti and 9 C in all, on 1.19 nm², which makes 0.84 of the added species per nm². This is one patch of 1.2 nm² of one glass, whose sites differ from each other and from other patches'.", "definition": "A binding energy is the energy that takes one electron out of that atom's core shell, with the other electrons relaxed and the nuclei held, as in the main line of an X-ray photoelectron spectrum (XPS). It counts from the clean face's vacuum level, with the substrate's own lines held where they are on the clean face, as spectra are aligned in practice. A measured spectrum counts from the sample's Fermi level, and so lies several eV lower, so it's the distances between the lines here, the substrate's included, that compare with one. A shift is this line less the other, so that a positive one is a higher binding energy. Its initial-state part is the change in the depth of the shell's Kohn–Sham level without a hole, and its final-state part is the rest, which is negative where the hole is better screened. Satellites, multiplets and vibrations are left out.", "method": "Plane-wave PAW DFT in VASP 6.6.1, in r²SCAN, HSE06 and PBEsol, all on that one structure, with a cutoff of 450 eV, real-space projectors, Gaussian smearing of 0.05 eV, the Γ point, and the Coulomb kernel cut off across the vacuum. The PAW files are O, Hf_sv_GW, H, Ti_sv and C. Each energy is the difference of two self-consistent total energies, with and without the hole (ΔSCF). The hole is spherical and has no spin, and the rest of the core is frozen. The runs have no spin. The electron leaves the slab. Our own classical correction turns the thin slab, with a hole in every cell, into a thick solid with one hole. It treats the hole as a charge in a layered dielectric (after Komsa and Pasquarello, Phys. Rev. Lett. 110, 095505, 2013), whose permittivity is the slab's own answer to a field in r²SCAN. With a hole the bands' fillings are held, with few or no empty bands, so VASP's warnings of too few bands and of their order are expected. The energy is minimised until a step gains under 3 meV, or for at most 16 steps (twice, if those still gain over 30), in PBEsol from the ground state's orbitals, and then in each other functional from the last one's. That aims at the state which grows out of the ground state, though where the hole pulls an empty level down, electrons can drift into it. Charges are Bader's, from critic2, and count the hole's own. They're only a rough guide to a shift, since a hole makes its atom's basin swell, and the border between two atoms of one element moves easily. So a species' gain of Bader electrons overstates what the hole draws from the slab, most of all where its atom is bonded to the surface. A bond here is a distance within about 0.4 Å of the sum of two covalent radii.", "scale": "The calculation gives only differences, so each functional is made to match one measured line of each element, which no shift depends on: Ti 2p3/2 at 453.8 eV from the Fermi level in titanium (as given by the X-Ray Data Booklet), with HSE06 made to match r²SCAN on TiCl4 gas instead; O 1s at 539.9 eV in H2O gas (as given by Ozaki et al., 2016); C 1s at 290.84 eV in CH4 gas (as given by Wang and Chong, 2025); Hf 4f7/2 at 14.2 eV from the Fermi level in hafnium (as given by the X-Ray Data Booklet), with HSE06 made to match r²SCAN on HfCl4 gas instead. ", "known_errors": "Our lab check was on OH, water and small molecules on oxides, half of them on TiO₂. r²SCAN missed 14 measured shifts between two lines of one element in one sample by 0.30 eV on average, or 11% of their mean size (HSE06 by 0.31 eV and PBEsol by 0.29 eV), and by 1.1 at most, and had the right sign in 14 of the 14 of 0.2 eV or more. It missed 4 distances between lines of unlike elements by 0.34 eV on average, or 0.16% (HSE06 by 0.26 eV and PBEsol by 0.53 eV), and by 0.5 at most. That met our own marks. It had no case like this one, with such a species on this sort of substrate, so these values' errors may be larger. A transition metal's own line in a compound is less sure: r²SCAN missed 6 measured shifts of Ti, Cr, Fe and Co between gases by 0.45 eV on average, or 18% (HSE06 by 0.30 eV). The scale of Ti and Hf is set in a metallic crystal, and carries over to other materials less well. On such scales r²SCAN's binding energies of gases were off from measurements by -0.1 to +0.1 eV for Sn, -1.2 to -0.3 eV for Ti, -1.1 to -0.3 eV for Cr, +0.3 to +0.4 eV for Fe and +0.2 to +0.9 eV for Co (at most 0.3%), and no other element was tested. A distance between such a line and another element's has that error too, and shifts between like compounds should be surer. On the molecules by which we chose the PAW files, r²SCAN's shifts differed on average from those of all-electron PySCF, whose whole core relaxes, by 0.09 eV for Ti (3%; 3 molecules; 0.10 eV in the final-state part alone), 0.03 eV for O (2%; 8 molecules; 0.05 eV in the final-state part alone), 0.05 eV for C (1%; 10 molecules; 0.03 eV in the final-state part alone) and 0.04 eV for Hf (2%; 3 molecules; 0.25 eV in the final-state part alone). In tests on a few insulators and semiconductors, a line moved by 0.03 eV on average and 0.16 at most with the holes twice as far apart, at the same coverage (21 holes, in PBEsol); by 0.03 eV on average and 0.10 at most with a thicker slab (9 holes, in PBEsol); by 0.01 eV on average and 0.08 at most with a finer k-mesh (15 holes, in PBEsol); by 0.03 eV on average and 0.13 at most with a cutoff of 600 eV and exact projectors (9 holes, in r²SCAN). Between our thin slabs of one compound, the distance of the substrate's own lines from each other varies by up to about 0.4 eV (0.7 in SrTiO₃). No shift of a surface species from a free molecule was checked against measurements, and such a one also has the error of the face's vacuum level. The lines are for this coverage, and include the field of the species in the other cells. In three PBEsol tests outside metals, a quarter of the coverage moved a line by 0.14 to 0.37 eV, or 14 to 27% of the species' change to the vacuum level. A line also depends on its structure: bonds 0.02 Å shorter moved one molecule's Hf 4f by 0.22 eV.", "substrate": {"about": "Its own lines are of a hole on one atom near the clean slab's middle, which is only 6 Å under its outermost atoms, moved by their initial-state shifts to the mean of that element's atoms there.", "binding_energy_eV": {"Hf 4f7/2": {"r²SCAN": 20.53, "HSE06": 20.5, "PBEsol": 20.19}, "O 1s": {"r²SCAN": 534.35, "HSE06": 534.35, "PBEsol": 534.51}}, "standard_deviation_of_those_atoms'_levels_in_r²SCAN_eV": {"Hf": 0.2, "O": 0.3}, "electronic_permittivity_in_the_slab's_middle_in_r²SCAN": 4.4, "change_of_the_vacuum_level_from_the_clean_face's_in_r²SCAN_eV": -0.11}, "lines": [{"line": "Ti 2p3/2", "atom": "Ti1", "which_is": "Ti in C9H21O3Ti, bonded to 3 O, and to 2 O of the surface", "atoms_like_it_with_itself": 1, "bond_lengths_ang": {"O": [1.82, 1.89, 2.06], "surface O": [1.75, 2.1]}, "height_over_the_clean_face's_outermost_heavy_atom_ang": 0.1, "binding_energy_eV": {"r²SCAN": 461.73, "HSE06": 461.92, "PBEsol": 461.37}, "shifts": [{"from": "free Ti(OiPr)4's Ti bonded to 4 O", "eV": {"r²SCAN": -0.56, "HSE06": -0.55, "PBEsol": -0.61}, "initial-state_part_in_r²SCAN_eV": 0.43, "final-state_part_in_r²SCAN_eV": -0.99}], "in_r²SCAN": {"bader_charge_without_and_with_the_hole_e": [2.25, 2.04], "species'_gain_of_bader_electrons_with_the_hole": 0.5, "correction_for_the_hole's_images_already_included_eV": 3.04}}, {"line": "O 1s", "atom": "O2", "which_is": "O in C9H21O3Ti, bonded to C and Ti, and to Hf of the surface", "atoms_like_it_with_itself": 1, "bond_lengths_ang": {"C": [1.44], "Ti": [2.06], "surface Hf": [2.16]}, "height_over_the_clean_face's_outermost_heavy_atom_ang": -0.9, "binding_energy_eV": {"r²SCAN": 535.52, "HSE06": 535.55, "PBEsol": 535.61}, "shifts": [{"from": "the substrate's own line", "eV": {"r²SCAN": 1.18, "HSE06": 1.2, "PBEsol": 1.1}, "initial-state_part_in_r²SCAN_eV": 0.67, "final-state_part_in_r²SCAN_eV": 0.51}, {"from": "free Ti(OiPr)4's O bonded to C and Ti", "eV": {"r²SCAN": -0.8, "HSE06": -0.78, "PBEsol": -0.82}, "initial-state_part_in_r²SCAN_eV": 0.1, "final-state_part_in_r²SCAN_eV": -0.9}], "in_r²SCAN": {"bader_charge_without_and_with_the_hole_e": [-1.22, -0.73], "species'_gain_of_bader_electrons_with_the_hole": 0.2, "correction_for_the_hole's_images_already_included_eV": 2.9}}, {"line": "C 1s", "atom": "C3", "which_is": "C in C9H21O3Ti, bonded to H, O and 2 C", "atoms_like_it_with_itself": 3, "bond_lengths_ang": {"H": [1.1], "O": [1.41], "C": [1.52, 1.52]}, "height_over_the_clean_face's_outermost_heavy_atom_ang": 0.9, "binding_energy_eV": {"r²SCAN": 290.76, "HSE06": 290.83, "PBEsol": 290.77}, "shifts": [{"from": "free Ti(OiPr)4's C bonded to H, O and 2 C", "eV": {"r²SCAN": -0.99, "HSE06": -1.0, "PBEsol": -1.01}, "initial-state_part_in_r²SCAN_eV": -0.05, "final-state_part_in_r²SCAN_eV": -0.94}], "in_r²SCAN": {"bader_charge_without_and_with_the_hole_e": [0.56, -0.54], "species'_gain_of_bader_electrons_with_the_hole": 0.14, "range_of_the_like_atoms'_initial-state_shifts_from_this_one_eV": [-0.05, 0.07], "correction_for_the_hole's_images_already_included_eV": 3.08}}, {"line": "O 1s", "atom": "O4", "which_is": "O in C9H21O3Ti, bonded to C and Ti", "atoms_like_it_with_itself": 2, "bond_lengths_ang": {"C": [1.41], "Ti": [1.89]}, "hydrogen_bonds": ["accepted from O, 1.77 Å from the H"], "height_over_the_clean_face's_outermost_heavy_atom_ang": 0.5, "binding_energy_eV": {"r²SCAN": 535.32, "HSE06": 535.32, "PBEsol": 535.46}, "shifts": [{"from": "the substrate's own line", "eV": {"r²SCAN": 0.98, "HSE06": 0.97, "PBEsol": 0.95}, "initial-state_part_in_r²SCAN_eV": 0.47, "final-state_part_in_r²SCAN_eV": 0.51}, {"from": "free Ti(OiPr)4's O bonded to C and Ti", "eV": {"r²SCAN": -1.0, "HSE06": -1.01, "PBEsol": -0.97}, "initial-state_part_in_r²SCAN_eV": -0.1, "final-state_part_in_r²SCAN_eV": -0.9}], "in_r²SCAN": {"bader_charge_without_and_with_the_hole_e": [-1.19, -0.72], "species'_gain_of_bader_electrons_with_the_hole": 0.2, "range_of_the_like_atoms'_initial-state_shifts_from_this_one_eV": [0.0, 0.13], "correction_for_the_hole's_images_already_included_eV": 3.05}}, {"line": "C 1s", "atom": "C5", "which_is": "C in C9H21O3Ti, bonded to 3 H and C", "atoms_like_it_with_itself": 6, "bond_lengths_ang": {"H": [1.09, 1.09, 1.09], "C": [1.52]}, "height_over_the_clean_face's_outermost_heavy_atom_ang": 3.3, "binding_energy_eV": {"r²SCAN": 289.44, "HSE06": 289.46, "PBEsol": 289.42}, "shifts": [{"from": "free Ti(OiPr)4's C bonded to 3 H and C", "eV": {"r²SCAN": -0.71, "HSE06": -0.71, "PBEsol": -0.74}, "initial-state_part_in_r²SCAN_eV": -0.02, "final-state_part_in_r²SCAN_eV": -0.69}], "in_r²SCAN": {"bader_charge_without_and_with_the_hole_e": [0.04, -1.11], "species'_gain_of_bader_electrons_with_the_hole": 0.13, "range_of_the_like_atoms'_initial-state_shifts_from_this_one_eV": [-0.26, 0.09], "correction_for_the_hole's_images_already_included_eV": 3.39}}, {"line": "O 1s", "atom": "O6", "which_is": "surface O bonded to H and Hf, and to Ti of the species", "atoms_like_it_with_itself": 1, "bond_lengths_ang": {"H": [0.97], "Hf": [2.21], "species Ti": [2.1]}, "hydrogen_bonds": ["accepted from O, 1.94 Å from the H"], "height_over_the_clean_face's_outermost_heavy_atom_ang": -1.7, "binding_energy_eV": {"r²SCAN": 536.28, "HSE06": 536.32, "PBEsol": 536.25}, "shifts": [{"from": "the substrate's own line", "eV": {"r²SCAN": 1.93, "HSE06": 1.97, "PBEsol": 1.74}, "initial-state_part_in_r²SCAN_eV": 1.06, "final-state_part_in_r²SCAN_eV": 0.87}], "in_r²SCAN": {"bader_charge_without_and_with_the_hole_e": [-1.36, -0.86], "correction_for_the_hole's_images_already_included_eV": 2.82}}, {"line": "Hf 4f7/2", "atom": "Hf7", "which_is": "surface Hf bonded to 6 O, and to O of the species", "atoms_like_it_with_itself": 1, "bond_lengths_ang": {"O": [2.06, 2.11, 2.13, 2.2, 2.21, 2.26], "species O": [2.16]}, "height_over_the_clean_face's_outermost_heavy_atom_ang": -3.0, "binding_energy_eV": {"r²SCAN": 20.99, "HSE06": 21.01, "PBEsol": 20.59}, "shifts": [{"from": "the substrate's own line", "eV": {"r²SCAN": 0.46, "HSE06": 0.51, "PBEsol": 0.4}, "initial-state_part_in_r²SCAN_eV": 0.43, "final-state_part_in_r²SCAN_eV": 0.03}], "in_r²SCAN": {"bader_charge_without_and_with_the_hole_e": [2.69, 2.82], "correction_for_the_hole's_images_already_included_eV": 2.69}}, {"line": "O 1s", "atom": "O8", "which_is": "surface O bonded to Hf, and to Ti of the species", "atoms_like_it_with_itself": 1, "bond_lengths_ang": {"Hf": [2.04], "species Ti": [1.75]}, "height_over_the_clean_face's_outermost_heavy_atom_ang": -0.1, "binding_energy_eV": {"r²SCAN": 534.45, "HSE06": 534.46, "PBEsol": 534.56}, "shifts": [{"from": "the substrate's own line", "eV": {"r²SCAN": 0.1, "HSE06": 0.11, "PBEsol": 0.05}, "initial-state_part_in_r²SCAN_eV": 0.12, "final-state_part_in_r²SCAN_eV": -0.02}], "in_r²SCAN": {"bader_charge_without_and_with_the_hole_e": [-1.13, -0.7], "correction_for_the_hole's_images_already_included_eV": 2.97}}], "agreement_of_the_functionals": {"shifts_whose_sign_they_agree_on": 9, "shifts_whose_sign_they_disagree_on": 0, "other_shifts_within_0.1_eV_of_zero_in_one_or_more": 1, "their_mean_span": "0.07 eV, or 8% of the shifts' mean size"}, "clean_face's_top_atoms'_binding_energies_in_r²SCAN_eV": ["O bonded to H and 2 Hf, 2.6 Å deep: 535.39", "O bonded to H and 2 Hf, 1.3 Å deep: 536.52", "Hf bonded to 6 O, 3.3 Å deep: 20.79", "O bonded to H and Hf, 1.5 Å deep: 535.20", "Hf bonded to 7 O, 3.3 Å deep: 20.74", "O bonded to 3 Hf, 3.4 Å deep: 534.43", "O bonded to 4 Hf, 3.5 Å deep: 533.94", "O bonded to 4 Hf, 3.2 Å deep: 534.44"], "structure": {"about": "In Å, with z along the outward normal. The atoms with lines are numbered, and the rest of the species and the slab's nearest atoms follow.", "cell_ang": [[11.045, 0.0, 0.0], [-0.301, 10.819, 0.0], [0.0, 0.0, 28.0]], "atoms": ["Ti1 0.00 0.00 0.00", "O2 1.71 -0.54 -1.00", "C3 -1.89 2.35 0.76", "O4 -1.53 1.04 0.38", "C5 -0.52 -1.09 3.18", "O6 0.07 1.06 -1.81", "Hf7 1.42 -0.11 -3.09", "O8 -0.88 -1.51 -0.15", "C 3.75 -0.57 0.31", "C 2.77 -1.38 -0.52", "C 2.21 -2.60 0.19", "H 4.57 -1.20 0.65", "H 4.17 0.23 -0.31", "H 3.25 -0.13 1.17", "H 3.31 -1.75 -1.40", "H 1.58 -3.16 -0.50", "H 3.03 -3.25 0.52", "H 1.62 -2.32 1.06", "C 1.90 -0.54 3.64", "C 0.61 -0.09 2.98", "O 0.84 0.15 1.60", "H 1.75 -0.67 4.71", "H 2.23 -1.50 3.22", "H 2.69 0.19 3.48", "H 0.32 0.87 3.43", "H -0.25 -2.05 2.75", "H -1.43 -0.74 2.69", "H -0.72 -1.22 4.25", "C -1.20 2.77 2.04", "C -3.41 2.41 0.90", "H -1.45 3.80 2.29", "H -0.11 2.70 1.93", "H -1.51 2.12 2.86", "H -1.59 3.04 -0.04", "H -3.74 3.42 1.15", "H -3.90 2.09 -0.03", "H -3.73 1.73 1.70", "H -0.83 1.16 -2.14", "H -2.67 0.19 -0.68", "H 0.44 -7.82 -1.60", "Hf -1.83 -2.19 -1.83", "O 3.48 0.04 -3.02", "O 0.77 0.04 -5.09", "O -0.22 -1.44 -2.83", "H -3.20 -6.90 -1.15", "O 1.93 1.94 -3.69", "H -0.50 -3.87 -0.17", "O 2.26 -2.10 -3.77", "O -2.60 -6.95 -1.90", "H -0.29 -1.85 -3.76", "O -0.99 -4.05 -0.98", "O -2.97 -0.36 -1.44", "O 0.56 -6.89 -1.85", "Hf 4.21 -1.66 -4.02", "O 5.77 -1.76 -2.76", "O 6.04 1.80 -2.73", "H -4.35 -2.63 -0.98", "Hf 1.38 1.85 -5.82", "Hf -1.07 -5.49 -2.50", "Hf 4.16 1.79 -3.84", "O -3.68 -3.22 -1.35"]}, "run_times": ["the ground state of a slab in VASP, in PBEsol and then r²SCAN and then HSE06, with its answer to a field (138 atoms): 4,031 s on 16 vCPUs (AMD EPYC).", "a core hole of a slab in VASP, in PBEsol and then r²SCAN and then HSE06, 8 runs (138 atoms): 1,232 to 2,324 s each on 16 vCPUs (AMD EPYC, Intel Xeon)."]}